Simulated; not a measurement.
{"formula": "La3Zn2In3", "space_group": "Immm", "property": "optical response and colour of a metal", "method": {"name": "r²SCAN", "program": "dft", "known_error": "In our tests on 21 metals, its reflectance near 633 nm missed the measured one by 4 percentage points in the median, but by 19 to 28 in copper, TiN and AuAl₂, and in an earlier test by 38 in VN."}, "notes": ["The spectrum is that of independent particles, without local fields or spin–orbit coupling. The free electrons' damping isn't calculated, but taken as 0.1 eV. The transitions between bands are smeared by 0.1 eV, and their lifetimes, which would smooth peaks and dips, are left out.", "A reflectance is a flat surface's at normal incidence, and the colour is that of its mirror reflection in daylight. They and ε are means over polarisations. The film is free-standing and has that mean ε, and the sunlight is AM1.5G. The sphere is far smaller than the wavelength, and a value for a range is a mean over photon energy.", "r²SCAN misplaces the f levels of La, so the transitions from or to them are unreliable.", "The lowest plasmon is taken as the first energy at which ε₁ rises through zero with an ε₂ under 2, or under 5 if that zero is sharp. The strongest peak of energy loss can lie far higher. Over 8 eV ε₁ often grazes zero, so the plasmon can be many eV wide, and another zero could have counted. Its energy hasn't been tested against measurement."], "values": {"unscreened_plasma_energy_of_free_electrons_eV": 3.16, "least_unscreened_plasma_energy_over_polarisations_eV": 2.36, "polarisation_of_plasmon_and_onset": "along b", "lowest_plasmon_eV": 11.9, "interband_onset_eV": null, "reflectance_percent": {"450 nm": 57, "550 nm": 62, "633 nm": 63, "650 nm": 62}, "permittivity_at_633_nm": {"ε1": -5.4, "ε2": 29}, "interband_ε2": {"0.5 eV": 49, "0.75 eV": 42, "1 eV": 40, "1.25 eV": 30, "1.5 eV": 27, "2 eV": 27, "3 eV": 12, "5 eV": 7.0}, "plasmonic_quality_−ε1/ε2_at_633_nm": 0.19, "colour_CIELAB": {"L*": 83, "a*": 0, "b*": 4, "C*": 4}, "sunlight_absorbed_by_an_opaque_piece_percent": 40, "daylight_through_a_10_nm_film_percent": 20, "width_of_hyperbolic_range_eV": 0.0, "absorption_of_a_small_sphere_in_water_um2_per_um3": {"400 to 700 nm": 16, "700 to 1350 nm": 4.5}, "mean_interband_ε2_from_800_to_2500_nm": 37}, "structure": {"cell": {"a": 4.717, "b": 5.113, "c": 17.443}, "sites": [["La", "2a", 0, 0, 0], ["La", "4j", 0.5, 0, 0.3504], ["Zn", "4i", 0, 0, 0.2401], ["In", "2c", 0.5, 0.5, 0], ["In", "4j", 0.5, 0, 0.1462]], "relaxed_in": "r²SCAN", "starting_structure": "a calculated one from the Alexandria database"}, "ground_state": {"method": "r²SCAN", "program": "dft", "energy_above_hull_meV_per_atom": 80, "magnetic_order": "none"}, "notes_on_the_results": {"notes": ["The free electrons' plasma energy is 3.16 eV (3.2 along a, 3.8 along b and 2.4 along c). The plasmon is given for light polarised along b, where the crystal conducts best. That polarisation's ε₁ first rises through zero at 0.86 eV, but with an ε₂ of 41 that is too damped to count as a plasmon. The lowest zero that is sharp, or has little loss, is the plasmon at 11.90 eV.", "For light polarised along b, the ε₂ of the transitions between bands is already over 1 at 0.3 eV, the lowest energy that is looked at, so no onset is given. A clear window, in which it stays under 1 just above the plasmon, is looked for only where the plasmon lies under 5 eV.", "At 633 nm, depending on the polarisation, it reflects 62% along a, 61% along b and 65% along c, a contrast of 5 points by the unrounded values.", "The absorption of a small sphere of it in water has no strong, clear peak between 0.5 and 5 eV, but rises to 77 μm² per μm³ by 5 eV. The sphere's plasmon needs ε₁ near −3.5 and a small ε₂.", "From 0.3 eV, the lowest energy that is looked at, to 0.86 eV, ε₁ is negative for one polarisation and positive for another, and that is the widest of several such stretches. But to count as hyperbolic it has to be larger in size than ε₂ in both, and no such range is 0.05 eV wide. Within that stretch it comes nearest at 0.61 eV, where ε is −9.2 + 43i along a, −20 + 46i along b and 22 + 53i along c."]}, "run_times": {"this_property": ["r²SCAN single point with independent-particle optics (8 atoms, 320 k-points, 160-point k-mesh for the optics, 144 bands, k·p interpolation between the k-points): 2.6 min on 4 vCPUs (Intel Xeon)."]}}